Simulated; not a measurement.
{"defect": "a vacancy of O", "passivant": "N", "place": "1.5 Å into the amorphous SiO₂ from interface 1, amorphous HfO₂ under amorphous SiO₂", "stack": "amorphous HfO₂ on amorphous SiO₂", "series": ["the passivants of one O vacancy (at O44, a vacancy of O) in a stack of amorphous HfO₂ on amorphous SiO₂, by the passivant", "N at the O vacancy of amorphous SiO₂ in a stack of amorphous HfO₂ on amorphous SiO₂, by its depth at interface 1, amorphous HfO₂ under amorphous SiO₂"], "model": "The clean cell has 225 atoms and is 11.0 × 11.0 Å in the plane. It repeats 12 Å of amorphous HfO₂ and 12 Å of amorphous SiO₂, with no vacuum. The periodic stack has 12 Å of amorphous HfO₂ and 12 Å of amorphous SiO₂, with two abrupt interfaces and no hydrogen. Both glasses were melted and quenched together, with walls to keep their cations from mixing, on the learned potential NEP89, and then annealed on the learned potential PET-MAD, while a restraint kept the layers from polarising along the normal. This one was chosen from 12 that r²SCAN relaxed, by their energies, gaps, built-in fields and odd coordinations. r²SCAN aged it by keeping whichever of 441 local disturbances lowered it, and relaxed its atoms and its period at a fixed area. It is one model of many possible local structures.", "method": "Plane-wave PAW DFT in our DFT code, with waves that fade out about a cutoff of 510 eV and end at 561, the one k-point (¼, ¼, ¼) and 0.01 eV of Gaussian smearing. The meta-GGA r²SCAN and the screened hybrid HSE06 each relaxed all the atoms, at a fixed lattice. The learned potential PET-MAD, which knows no charge, relaxed 40 starts of the bare defect and 48 with the passivant, and proposed their forms. Rough neutral single points, and then the relaxed states' orbitals, suggested which charges could be stable with the Fermi level between about -0.8 and 6.7 eV on HSE06's scale below. No charge past ±4 was tried, nor past ±2 in a cell that differs from the clean one only by an O atom or an added H. This case is an exception, as its search went on to +5. r²SCAN relaxed the likeliest forms, and any that were built by rule, with the charge +2, +1 or 0 when bare and +5, +3, +1, 0 or −1 with the passivant. In each charge that the bare defect or the passivated one held, it also relaxed any new form among the lowest two that another learned potential found from those forms and 32 or more distortions. For the bare and the passivated defect that search had two rounds, whose starts and forms are counted together, repeats included. The second had more and other distortions, and handed up to twice as many forms to r²SCAN. There were also starts with the guest bonded to nearby O atoms, as nitrite, sulfite or selenite, and with any H of its own as a proton beside it. HSE06 relaxed the lowest of them, and further starts. Each charge's lowest state was then solved again with a free spin and a search for lower electronic states. A charge counts only if it stays at the defect, and its periodic images are removed by this study's own solution of Komsa and Pasquarello's model for layered dielectrics. The single points are only of the charges that HSE06 holds. So small a cell can't show a shallow level. A layer's band edges are calculated apart, in the same functional on a k-mesh, and lined up by the potential at its inner atoms. They are the bulk material's, and lack a thin layer's confinement, though a monolayer's are those of the lone sheet. A crystal's have r²SCAN's shift from spin–orbit coupling, which nothing else has, and a glass's lie in the tails of its bands. No energy has vibrations or temperature.", "known_errors": "Against 10 measured activation energies of H₂'s reaction with dangling bonds and of the H's loss, with zero-point terms, HSE06 was 0.35 eV off on average (16% of their size). That missed our marks, but beat predicting no change between like cases. The others' mean misses were: HISS 0.36 eV (17%), r²SCAN 0.39 eV (18%). At the Si and Ge of a channel, its barriers counted from H₂ in the gas were on average 0.33 eV too low (21%), and its energies to free an H atom 0.48 eV too high (18%). Some of the measured barriers count from H₂ dissolved in the oxide, which could move that first error by 0.1 eV (6%) either way. Those are all in Si, SiGe, SiC or SiO₂, and no other material's, passivant's or step's energy was checked. r²SCAN's anharmonic X–H stretches were on average 2.6% from 12 measured ones, some of them on free surfaces. That failed our check, as it did no better between like cases than predicting no change. Against 10 measured levels of dangling bonds at Si and SiC under SiO₂, HSE06 was 0.58 eV off on average (28% of the gap). That failed our check, as it did no better between like cases than predicting no change. On Si its +1/0 levels were on average 0.31 eV too low (28%), and its 0/−1 levels 0.13 eV too high (12%). On SiC those of a C adatom over a second-layer C, which may not be the measured centre, were 2.01 eV too high (62%). Against 46 measured levels of main-group defects in bulk crystals, placed in the middle of such stacks' channels, HSE06 gave a value for 43, and was 0.13 eV off on average (7% of the gap). That missed our marks, but beat predicting no change between like cases. Against 24 measured levels of transition metals placed likewise, HSE06 was 0.18 eV off on average (13% of the gap). That passed our check. Against 9 measured levels in insulators, which are less surely assigned, HSE06 gave a value for 7, and was 0.54 eV off on average (8% of the insulator's calculated gap), mostly too low. That missed our marks, but beat predicting no change between like cases. Against 36 measured valence offsets at insulators, HSE06 was 0.73 eV off on average (36% of their size), mostly too low. That missed our marks, but beat predicting no change between like cases. HSE06's isotropic hyperfine couplings were a median of 22% from 9 measured ones. That missed our marks, but beat predicting no change between like cases. This stack's HSE06 barrier for holes from amorphous HfO₂ into amorphous SiO₂, as a mean over its interfaces, is 0.37 eV (36%) under the median of 2 laboratories' measurements. A 4×4 k-mesh moved r²SCAN's formation energies of seven defects by up to 0.03 eV (about 1%) in a stack on Si that is 12 Å wide, and a Si vacancy's by 0.18 eV (about 5%) in one of 11 Å. The search for forms had one round unless the method says two, and it can miss a lower one, above all in a glass. After one round, a harder search put some charge over 0.1 eV lower in r²SCAN in 18 of 70 random defects, by 0.55 eV on average (19% of those formation energies) and up to 1.3. After two, a third round did so in 8 of 50 others, by 0.47 eV on average (23% of those formation energies) and up to 1.0. A state with fewer than two unpaired electrons had our DFT code's light search for lower electronic states, and its standard one lowered none of 180 such states. In 139 defects, VASP's r²SCAN levels on the same structures differed by 0.02 eV on average (0.8% of the first layer's HSE06 gap). In 73 cases drawn at random, a wider search from another seed found a passivated form over 0.1 eV lower in r²SCAN for 21, by up to 3.44 eV (74% of its binding energy). In 69 cases, VASP's r²SCAN binding energy on the same structures differed by 0.03 eV on average (0.5%).", "notes": ["Bare: The defect may have further levels in its own layer's wider gap, since a charge whose orbital lies in the bands of amorphous HfO₂ can't be kept on it here.", "With the passivant: The defect may have further levels in its own layer's wider gap, since a charge whose orbital lies in the bands of amorphous HfO₂ can't be kept on it here."], "conventions": "Edges, levels and orbitals count from each functional's own valence edge of amorphous HfO₂, where that layer comes nearest to the bare defect. A built-in field makes that edge vary with depth, which moves any energy that changes the charge. A binding energy is what it takes to remove the passivant, and a reaction energy is negative where passivation gives energy off. An energy at an edge or at mid-gap has the Fermi level there in amorphous HfO₂, and each defect in its lowest held charge. Atoms keep their numbers in the clean stack, added ones follow those, and z runs across the layers. Each near atom is at its periodic image nearest the defect, so a bond may cross the cell's edge. An IAO charge is an atom's charge in our DFT code's intrinsic atomic orbitals.", "band_edges_eV": {"HSE06": {"amorphous HfO₂": {"valence": 0.0, "conduction": 5.55}, "amorphous SiO₂": {"valence": -0.82, "conduction": 6.66}}, "HISS": {"amorphous HfO₂": {"valence": 0.0, "conduction": 6.36}, "amorphous SiO₂": {"valence": -0.92, "conduction": 7.62}}, "TASK": {"amorphous HfO₂": {"valence": 0.0, "conduction": 5.32}, "amorphous SiO₂": {"valence": -0.83, "conduction": 7.67}}, "r²SCAN": {"amorphous HfO₂": {"valence": 0.0, "conduction": 4.44}, "amorphous SiO₂": {"valence": -0.73, "conduction": 5.63}}}, "binding_energy_eV": {"against a free N atom": {"with both in charge +1": {"HSE06": 4.54, "HISS": 4.35, "r²SCAN": 4.45}, "with both in charge 0": {"HSE06": 5.41, "HISS": 5.34, "r²SCAN": 5.6}, "at the valence edge": {"HSE06": 0.65, "HISS": -0.12, "r²SCAN": 1.39}, "at mid-gap": {"HSE06": 5.3, "HISS": 4.67, "r²SCAN": 6.07}, "at the conduction edge": {"HSE06": 9.37, "HISS": 9.54, "r²SCAN": 9.13}}}, "reaction_energy_at_mid-gap_eV": {"exchanging atoms with N₂ molecules": {"HSE06": -0.39, "HISS": 0.02, "r²SCAN": -1.28}, "from NH₃, giving off 3/2 H₂": {"HSE06": 0.72, "HISS": 1.24, "r²SCAN": -0.29}}, "effect on the gap of amorphous HfO₂": {"bare, it has a deep level in the gap; with the passivant, it has a deep level in the gap": ["HSE06", "HISS", "TASK", "r²SCAN"]}, "lowest_held_charges_as_the_Fermi_level_rises_through_that_gap": {"bare": {"HSE06": ["+2", "0"], "HISS": ["+2", "0"], "TASK": ["+2", "0"], "r²SCAN": ["+2", "0"]}, "passivated": {"HSE06": ["+1", "−1"], "HISS": ["+1", "−1"], "TASK": ["+1", "−1"], "r²SCAN": ["+1", "−1"]}}, "charge_transition_levels_eV": {"bare": {"+2/+1, which are never the lowest together in HSE06": {"HSE06": 3.89, "HISS": 4.47, "TASK": 3.33, "r²SCAN": 3.06}, "+2/0": {"HSE06": 3.43, "HISS": 4.02, "TASK": 2.91, "r²SCAN": 2.64}, "+1/0, which are never the lowest together in HSE06": {"HSE06": 2.96, "HISS": 3.58, "TASK": 2.49, "r²SCAN": 2.23}}, "passivated": {"+1/0, which are never the lowest together in HSE06": {"HSE06": 2.09, "HISS": 2.58, "TASK": 1.22, "r²SCAN": 1.07}, "+1/−1": {"HSE06": 1.84, "HISS": 2.37, "TASK": 1.07, "r²SCAN": 1.0}, "0/−1, which are never the lowest together in HSE06": {"HSE06": 1.6, "HISS": 2.16, "TASK": 0.91, "r²SCAN": 0.92}}}, "agreement_of_the_functionals": {"spread_of_the_binding_energy_at_mid-gap": "1.40 eV, or 26% of HSE06's binding energy", "all_give_the_reaction_with_the_elements_one_sign": false}, "bare_at_mid-gap_in_HSE06": [{"charge": "+2", "net_spin_moment_mu_B": 0, "atoms": [{"atom": "Si154", "bonds_angstrom": {"O197": 1.585, "O206": 1.601, "O162": 1.624, "O72": 1.721}, "bond_angles_degrees": [97.1, 107.3, 108.4, 110.4, 113.9, 119.6], "iao_charge": 1.79, "iao_charge_in_the_clean_stack": 1.79}, {"atom": "Hf36", "bonds_angstrom": {"O210": 1.915, "O207": 1.956, "O114": 2.051, "O177": 2.087, "O162": 2.205}, "iao_charge": 1.59, "iao_charge_in_the_clean_stack": 1.56}, {"atom": "Hf10", "bonds_angstrom": {"O179": 1.976, "O91": 2.045, "O215": 2.046, "O177": 2.065, "O195": 2.21}, "iao_charge": 1.67, "iao_charge_in_the_clean_stack": 1.6}, {"atom": "O220", "bonds_angstrom": {"Hf17": 2.022, "Hf8": 2.068, "Hf25": 2.127}, "bond_angles_degrees": [104.6, 111.9, 123.7], "iao_charge": -0.77, "iao_charge_in_the_clean_stack": -0.79}, {"atom": "Hf40", "bonds_angstrom": {"O50": 1.941, "O46": 1.973, "O222": 2.054, "O198": 2.137, "O114": 2.204}, "iao_charge": 1.68, "iao_charge_in_the_clean_stack": 1.68}, {"atom": "O207", "bonds_angstrom": {"Si136": 1.624, "Hf36": 1.956}, "bond_angles_degrees": [153.9], "iao_charge": -0.84, "iao_charge_in_the_clean_stack": -0.89}], "distances_across_the_defect_angstrom": {"Si154–Hf36": 3.47}, "new_bonds_angstrom": {"O72–Si154": 1.72}, "broken_bonds_angstrom": {"Hf10–O220": 3.0, "Hf40–O207": 3.4}, "largest_move_of_a_host_atom_angstrom": {"within 5 Å": 1.36, "beyond": 0.6}, "included_correction_for_periodic_images_eV": 0.26}], "passivated_in_HSE06": [{"charge": "+1", "net_spin_moment_mu_B": 0, "atoms": [{"atom": "N226", "bonds_angstrom": {"O207": 1.451, "Si136": 1.784, "Si154": 1.823, "Hf36": 2.235}, "bond_angles_degrees": [65.2, 101.1, 103.6, 109.1, 113.7, 139.1], "iao_charge": -0.63}, {"atom": "Hf36", "bonds_angstrom": {"O210": 1.89, "O177": 1.973, "O207": 2.092, "O179": 2.102, "N226": 2.235, "O88": 2.497}, "iao_charge": 1.55, "iao_charge_in_the_clean_stack": 1.56}, {"atom": "O114", "bonds_angstrom": {"Hf25": 2.056, "Hf3": 2.057, "Hf40": 2.128}, "bond_angles_degrees": [98.6, 112.5, 140.2], "iao_charge": -0.76, "iao_charge_in_the_clean_stack": -0.81}, {"atom": "O162", "bonds_angstrom": {"Si154": 1.567, "Hf24": 1.967}, "bond_angles_degrees": [159.4], "iao_charge": -0.85, "iao_charge_in_the_clean_stack": -0.85}, {"atom": "Si136", "bonds_angstrom": {"O173": 1.583, "O48": 1.605, "O88": 1.683, "N226": 1.784}, "bond_angles_degrees": [95.3, 110.1, 110.5, 111.1, 114.1, 114.2], "iao_charge": 1.76, "iao_charge_in_the_clean_stack": 1.79}, {"atom": "O207", "bonds_angstrom": {"N226": 1.451, "Hf36": 2.092, "Hf40": 2.358}, "bond_angles_degrees": [75.8, 137.7, 144.3], "iao_charge": -0.51, "iao_charge_in_the_clean_stack": -0.89}], "new_bonds_angstrom": {"Hf36–O88": 2.5, "Hf36–O179": 2.1, "Hf36–N226": 2.23, "Si136–N226": 1.78, "Si154–N226": 1.82, "O207–N226": 1.45}, "broken_bonds_angstrom": {"Hf36–O114": 3.48, "Hf36–O162": 3.71, "Si136–O207": 2.55}, "largest_move_of_a_host_atom_angstrom": {"within 5 Å": 1.11, "beyond": 0.65}, "included_correction_for_periodic_images_eV": 0.17}, {"charge": "0", "net_spin_moment_mu_B": 1, "atoms": [{"atom": "N226", "bonds_angstrom": {"Si154": 1.774, "Si136": 1.776, "Hf36": 2.246}, "bond_angles_degrees": [93.6, 120.1, 139.5], "iao_charge": -0.78}, {"atom": "Si136", "bonds_angstrom": {"O173": 1.607, "O88": 1.617, "O48": 1.626, "N226": 1.776}, "bond_angles_degrees": [98.7, 105.3, 108.4, 109.5, 110.1, 124.0], "iao_charge": 1.76, "iao_charge_in_the_clean_stack": 1.79}, {"atom": "O207", "bonds_angstrom": {"Hf40": 1.932, "Hf36": 2.025}, "bond_angles_degrees": [119.5], "iao_charge": -0.7, "iao_charge_in_the_clean_stack": -0.89}], "new_bonds_angstrom": {"Hf36–N226": 2.25, "Si136–N226": 1.78, "Si154–N226": 1.77}, "broken_bonds_angstrom": {"Si136–O207": 2.79}, "largest_move_of_a_host_atom_angstrom": {"within 5 Å": 0.71, "beyond": 0.64}, "hirshfeld_spins": {"N226": 0.65, "O207": 0.19}, "hyperfine_couplings_MHz": [{"atom": "O207", "isotope": "O-17", "isotropic": -81.5, "principal_values": [-147.0, -49.1, -48.3]}, {"atom": "N226", "isotope": "N-14", "isotropic": 27.7, "principal_values": [-9.3, -8.6, 100.9]}, {"atom": "Hf40", "isotope": "Hf-177", "isotropic": 47.3, "principal_values": [42.7, 42.8, 56.5]}, {"atom": "Si154", "isotope": "Si-29", "isotropic": 27.9, "principal_values": [26.0, 28.7, 29.0]}], "localised_orbitals": [{"eV": 2.67, "spin": "down", "filling": 0.0, "share_on_the_near_atoms": 0.94, "largest_shares": {"N226": 0.62, "O207": 0.17}}], "included_correction_for_periodic_images_eV": -0.01}, {"charge": "−1", "net_spin_moment_mu_B": 0, "atoms": [{"atom": "N226", "bonds_angstrom": {"Si154": 1.688, "Si136": 1.7, "Hf36": 2.151}, "bond_angles_degrees": [94.6, 116.6, 137.2], "iao_charge": -1.12}, {"atom": "Si136", "bonds_angstrom": {"O173": 1.625, "O88": 1.625, "O48": 1.662, "N226": 1.7}, "bond_angles_degrees": [102.2, 102.8, 106.1, 106.4, 113.0, 125.0], "iao_charge": 1.73, "iao_charge_in_the_clean_stack": 1.79}, {"atom": "O207", "bonds_angstrom": {"Hf40": 1.862, "Hf36": 1.993}, "bond_angles_degrees": [130.5], "iao_charge": -0.72, "iao_charge_in_the_clean_stack": -0.89}], "new_bonds_angstrom": {"Hf36–N226": 2.15, "Si136–N226": 1.7, "Si154–N226": 1.69}, "broken_bonds_angstrom": {"Si136–O207": 2.99}, "largest_move_of_a_host_atom_angstrom": {"within 5 Å": 0.83, "beyond": 0.67}, "localised_orbitals": [{"eV": 0.84, "spin": "both", "filling": 1.0, "share_on_the_near_atoms": 0.92, "largest_shares": {"N226": 0.59, "O207": 0.16}}], "included_correction_for_periodic_images_eV": 0.0, "near_atoms_angstrom": {"N226": [-0.13, -0.11, 0.03], "Si136": [-0.58, 1.25, 0.95], "Si154": [1.09, -1.27, 0.04], "Hf36": [-0.09, 0.15, -2.11], "O162": [1.8, -1.02, -1.45], "O207": [0.98, 1.74, -1.55], "O88": [-2.2, 1.19, 0.9], "O197": [2.22, -0.99, 1.16], "O173": [-0.17, 1.11, 2.51], "O48": [-0.16, 2.82, 0.61], "O206": [0.7, -2.86, 0.13], "O210": [-0.67, -1.67, -2.7], "O110": [-0.1, -1.47, 3.17], "Si144": [0.4, 0.05, 3.57], "O177": [-1.62, 1.1, -3.09], "Si151": [2.87, -0.83, 2.6], "O179": [-3.69, -0.26, -1.49], "Hf40": [2.31, 2.67, -2.46]}}], "higher_forms_with_the_passivant": {"charge +1": {"HSE06": [{"eV_higher": 0.15, "net_spin_moment_mu_B": 0, "new_bonds_angstrom": {"Hf36–N226": 2.22, "Si136–N226": 1.81, "Si154–N226": 1.87, "O207–N226": 1.46}, "broken_bonds_angstrom": {"Si136–O207": 2.58}}], "r²SCAN": [{"eV_higher": 0.14, "net_spin_moment_mu_B": 0, "new_bonds_angstrom": {"Hf36–N226": 2.22, "Si136–N226": 1.81, "Si154–N226": 1.88, "O207–N226": 1.48}, "broken_bonds_angstrom": {"Si136–O207": 2.59}}, {"eV_higher": 0.24, "net_spin_moment_mu_B": 0, "new_bonds_angstrom": {"Hf36–N226": 2.1, "Si154–N226": 1.74, "O207–N226": 1.58}, "broken_bonds_angstrom": {"Hf40–O207": 3.39}}, {"eV_higher": 0.35, "net_spin_moment_mu_B": 0, "new_bonds_angstrom": {"Hf36–O88": 2.55, "Hf36–O179": 2.06, "Hf36–N226": 2.06, "Si154–N226": 1.72, "O207–N226": 1.55}, "broken_bonds_angstrom": {"Hf36–O114": 3.54, "Hf36–O162": 3.56, "Hf40–O207": 3.28}}]}, "charge 0": {"r²SCAN": [{"eV_higher": 0.42, "net_spin_moment_mu_B": 1, "new_bonds_angstrom": {"Hf36–O88": 2.52, "Hf36–O179": 2.19, "Hf36–N226": 2.19, "Si136–N226": 1.73, "Si154–N226": 1.74}, "broken_bonds_angstrom": {"Hf36–O114": 3.42, "Hf36–O162": 3.51, "Si136–O207": 2.67}}, {"eV_higher": 0.63, "net_spin_moment_mu_B": 1, "new_bonds_angstrom": {"Hf36–N226": 2.09, "Si154–N226": 1.7}}]}}, "charges_tried_and_not_held_with_the_passivant": {"HSE06": {"+5": "the charge or a change of bonds went elsewhere in the stack"}, "r²SCAN": {"+5": "a hole lay in the stack's own filled states, wholly or in part", "+3": "the charge or a change of bonds went elsewhere in the stack"}}, "run_times": ["r²SCAN relaxation in our DFT code, 14 runs (224 to 225 atoms): 109 to 1,109 s each on 16 vCPUs (AMD EPYC, AMD EPYC 9755, Intel Xeon, Intel Xeon 6975P-C).", "search of the defect's forms with the learned potential PET-MAD, 4 runs (224 to 225 atoms): 207 to 501 s each on 16 vCPUs (AMD EPYC, Intel Xeon).", "r²SCAN single point with a search for lower states in our DFT code, 4 runs (224 to 225 atoms): 203 to 1,447 s each on 16 vCPUs (AMD EPYC, Intel Xeon).", "r²SCAN rough single points on the proposed forms in our DFT code, 6 runs (224 to 225 atoms): 48 to 337 s each on 16 vCPUs (AMD EPYC, Intel Xeon, Intel Xeon 6975P-C, Intel Xeon Platinum 8488C).", "relaxations with a learned potential, and not DFT, 12 runs (224 to 225 atoms): 6 to 16 s each on one shared H100.", "HSE06 relaxation in our DFT code, 4 runs (224 to 225 atoms): 633 to 1,173 s each on 16 vCPUs (AMD EPYC, Intel Xeon 6975P-C, Intel Xeon Platinum 8488C).", "HSE06 single point with a search for lower states in our DFT code (225 atoms): 48 s on one H200.", "HSE06 relaxation in our DFT code (224 atoms): 751 s on 32 vCPUs (AMD EPYC).", "HSE06 single point with a search for lower states in our DFT code, 3 runs (224 atoms): 1,577 to 2,616 s each on 32 vCPUs (AMD EPYC 9755, Intel Xeon).", "r²SCAN relaxation in our DFT code, 21 runs (225 atoms): 14 to 85 s each on one H100.", "r²SCAN single point with a search for lower states in our DFT code, 3 runs (225 atoms): 15 s each on one H100.", "HSE06 relaxation in our DFT code, 6 runs (225 atoms): 21 to 68 s each on one H100.", "HSE06 single point with a search for lower states in our DFT code, 3 runs (225 atoms): 46 to 49 s each on one H100.", "HISS single point with a search for lower states in our DFT code, 3 runs (224 atoms): 911 to 1,464 s each on 32 vCPUs (AMD EPYC).", "HISS single point with a search for lower states in our DFT code (225 atoms): 75 s on one H200.", "TASK single point with a search for lower states in our DFT code, 4 runs (224 to 225 atoms): 191 to 451 s each on 16 vCPUs (AMD EPYC, Intel Xeon).", "HISS single point with a search for lower states in our DFT code, 3 runs (225 atoms): 65 to 66 s each on one H100.", "TASK single point with a search for lower states in our DFT code, 3 runs (225 atoms): 15 to 16 s each on one H100."]}